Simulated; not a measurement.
{"title": "Selective deposition: H₂ [hydrogen] on what MoOF₄ [tetrafluorooxomolybdenum] leaves on amorphous Ta₂O₅ with 4.7 OH per nm²", "notation": "A star marks what is bound to the surface. Where an atom is called the face's, it may be the fragment's.", "series": [{"series": "Selective deposition: H₂ [hydrogen] on what MoOF₄ [tetrafluorooxomolybdenum] leaves on each surface", "what_changes": "the surface"}, {"series": "Selective deposition: H₂ [hydrogen] on what each precursor leaves on amorphous Ta₂O₅ with 4.7 OH per nm²", "what_changes": "the precursor"}, {"series": "Selective deposition: each co-reactant on what MoOF₄ [tetrafluorooxomolybdenum] leaves on amorphous Ta₂O₅ with 4.7 OH per nm²", "what_changes": "the co-reactant"}], "method": {"slab": "The slab was cut from a glass that the learned potential PET-MAD-S 1.6 quenched from the melt, and that r²SCAN+rVV10 relaxed to zero stress. Its lower part is held, and carries three split water molecules. That potential placed the water, and annealed the slab, and r²SCAN+rVV10 then chose among several forms. It carries the product of the fastest first reaction that was found, O–H* + MoOF₄ → O–MoOF₃* + HF. For this record DFT relaxed all but the 49 held atoms of the slab's 106 (MoTa₂₄H₁₁O₆₇F₃), in a periodic cell of 11.13 by 11.42 Å at 92° (1.27 nm²) that is 30 Å high.", "dft": "Plane-wave PAW DFT, with a cutoff of 570 eV (around which the plane waves fade out), the Γ point alone, Gaussian smearing of 0.01 eV and a dipole correction. Each gas is one molecule in a box, at the same cutoff. Structures were converged on r²SCAN+rVV10's own forces, to 0.03 eV/Å unless a doubt says otherwise, by our optimiser, in which a learned potential only chooses the next point. Each energy is then a single point with a search for lower electronic states, magnetic ones included. The values in HSE06-D3(BJ), optB88-vdW, rev-vdW-DF2 and ωB97M-V are such single points on r²SCAN+rVV10's structures, and not those methods' own minima or saddles.", "search_for_poses": "The bound state is the lowest unreacted one that the searches for reactions met, so only places near the reacting sites were tried.", "search_for_reactions": "The sorts of reaction were chosen by rule, from the molecule's groups and the face's sites. Each was searched with the potential PET-MAD (PET-MAD-S 1.6, learned from r²SCAN without spin), with D3(BJ) added, from many docked starts at a few sites of each kind, by climbing from half-made bonds and by driving them. A second search with a learned potential proposed further paths. DFT followed the likeliest paths of the likeliest sorts, going by their tops and by how firmly their products are held. A product is its own path's, and a lower one may lie at another site. A saddle has a negative curvature in DFT, and was followed down on both sides. No barrier was searched for between the gas, the bound state and a path's own start. A lower path, or another reaction altogether, may exist.", "warnings": "The optimiser's points go through the program's interface for dynamics, which can warn of a trajectory's energy whenever the search jumps to an unrelated structure. A real change of electronic state at a given structure shows against its single point, and is then listed as a doubt.", "states": "All of these are r²SCAN+rVV10's, unless a key names another method. An atom's number is its place in the cell, and a bonded neighbour is any atom within about 1.3 times the sum of the covalent radii, which at a saddle can be a mere contact. Energies count from the surface before the step, with any arriving gas far away. An imaginary wavenumber is from DFT's curvature along a direction that the optimiser's model gave, so its size is a lower limit. A slab's gap and edges are those of the whole thin slab at its k-points, surface states and underside included, so they aren't the material's own. Where a molecule has no bound empty level, its LUMO is a state of its box. The dipole is the whole cell's, and is positive where its positive end is on top. Positions are those of the molecule and the atoms that hold it, with the vacuum along +z."}, "known_errors": ["This method's transition states missed our check against measurements: r²SCAN+rVV10 put 18 of 19, mostly of small molecules on silicon and metals, lower against the gas than experiments do, and was off by 0.38 eV on average (76% of their mean size, or 3.7 decades in a rate at 250 °C), and rev-vdW-DF2 by 0.30 eV (59%). A second check judged r²SCAN+rVV10's mean errors by pass marks that we fixed beforehand. Its measurements are mostly of small molecules, and its desorptions mostly of weakly bound ones, near 200 K. The 55 free-energy barriers to desorption from metals were 22% off, mostly too high, which passes, but is no better than guessing one value for all (rev-vdW-DF2 was 30% off, mostly too low, and misses). Without Au and Ag r²SCAN+rVV10's error is 32%, which would miss. The 31 on bare oxides and graphite were 18% off, which passes (rev-vdW-DF2 was 29% off, and misses). The 20 prefactors of desorption were 1.5 decades off, mostly too high, which only just passes, but is no better than guessing one value for all. The 16 free-energy barriers to a first reaction on metals were 26% off, mostly too low, which misses (rev-vdW-DF2 was 26% off, mostly too low, and misses). The 14 free-energy barriers to a layer's decomposition on metals were 51% off, mostly too high, which misses, and is no better than guessing one value for all (rev-vdW-DF2 was 50% off, and misses). The worst was four times too high, in a perfect layer that left its fragments no free site, and 3 more layers gave no value. The 10 chances that a precursor reacts at a collision were 4.2 decades off, too high in 8, which misses, and is no better than guessing one value for all (rev-vdW-DF2 was 4.0 decades off, too high in 8, and misses). About half of those references are our estimates from the dose that saturates a face, whereas the calculation is for its best site. The 12 chances that H₂ or CH₄ reacts at a collision with a metal were 1.6 decades off, too high in 12, which passes (rev-vdW-DF2 was 1.0 decades off, too high in 10, and passes). The 43 full layers' densities were 27% off, which misses. On metals the outcome was right for 42 of 43 molecules that react on heating, and 18 of 27 that leave whole, which misses. Another 5 of its slowest cases hadn't ended. No rate was checked for a precursor of Mo, Ru or Hf, on a native oxide, or for any precursor on a layer.", "In r²SCAN+rVV10, 39 bound states moved by 0.02 eV on average (1% of the binding), and by 0.2 eV at most. The tops of 34 fastest reactions moved by 0.11 eV (11% of the barrier): four were lower by 0.1 to 0.5 eV, and three were higher, the worst by 0.8 and 1.2 eV. Once a slower reaction's top fell by 0.5 eV, which made it the fastest. Both searches share their potentials and their rules for sites, so they can miss the same path.", "Outside the rates, energies are electronic ones, extrapolated to no smearing, with no zero-point, thermal or entropy terms and no spin–orbit coupling. They hold for this slab and coverage, and the slab's size wasn't varied for this case.", "The face is one ideal slab, without steps, defects or impurities other than any that its description names, and it carries one such molecule in each cell.", "These are calculated steps on ideal slabs, and no forecast of whether or where a film grows, even where the methods agree. A rule that we built on such steps called 22 of 50 published cases of selective deposition rightly (44%), where always saying “no selectivity” gets 25.", "The Ta₂O₅ slab isn't in its lowest form. The values here count from the slab as it was prepared, unless they say otherwise."], "doubts": ["This is one patch of 1.3 nm² of one glass, whose sites differ from each other and from other patches'.", "The fragment is taken as given. By r²SCAN+rVV10 at 250 °C and 10 Pa it forms at 10^4.2 s⁻¹ for each site. That first reaction has doubts of its own."], "binding": {"value": {"quantity": "adsorption energy, which is negative where it binds. With its sign turned it's the barrier to desorption, if none lies in the way of adsorption", "eV": {"r²SCAN+rVV10": -0.06, "HSE06-D3(BJ)": -0.08, "optB88-vdW": -0.1, "rev-vdW-DF2": -0.07, "ωB97M-V": -0.08}, "agreement": "The slab's 5 methods with dispersion agree on the sign, and span 0.04 eV, about a value near zero."}, "held_by": "no bond or hydrogen bond, going by distances", "shortest_distances_Å": {"its H to the face's O": 2.8}, "states": {"the surface alone": {"bonded_neighbours_Å": {"Ta76": "O97 1.88, O80 1.94, O58 1.97, O81 1.98, O55 2.06, O65 2.10", "O81": "Ta74 1.87, Ta76 1.98"}, "bader_charges_e": {"Ta76": 3.09, "O81": -1.18}, "gap_eV": {"r²SCAN+rVV10": 2.57, "HSE06-D3(BJ)": 3.67}, "band_edges_from_the_vacuum_eV": {"r²SCAN+rVV10": {"highest_filled": -7.44, "lowest_empty": -4.87}, "HSE06-D3(BJ)": {"highest_filled": -8.21, "lowest_empty": -4.54}}, "dipole_e_Å": -0.21}, "the free molecule": {"bonded_neighbours_Å": {"H107": "H108 0.74"}, "bader_charges_e": {"H107": 0.0}, "homo_lumo_gap_eV": {"r²SCAN+rVV10": 10.91, "HSE06-D3(BJ)": 11.49}}, "the bound molecule": {"bonded_neighbours_Å": {"Ta76": "O97 1.88, O80 1.95, O58 1.97, O81 1.98, O55 2.05, O65 2.10", "O81": "Ta74 1.87, Ta76 1.98", "H107": "H108 0.74"}, "bader_charges_e": {"Ta76": 3.09, "O81": -1.18, "H107": 0.02, "sum over the atoms from the gas": 0.0}, "gap_eV": {"r²SCAN+rVV10": 2.54, "HSE06-D3(BJ)": 3.64}, "dipole_e_Å": -0.22}}, "vibrations": {"method": "r²SCAN+rVV10, harmonic, with imaginary wavenumbers written as negative", "moving_atoms": "H2", "zero_point_energy_less_the_reactants_eV": 0.04, "wavenumbers_per_cm": [4389, 237, 169, 153, 93, 40]}, "positions_Å": "O55 2.90 4.61 12.95; O58 1.31 6.82 12.52; O65 0.76 3.91 13.81; Ta74 -1.51 7.02 14.11; Ta76 1.69 5.77 14.14; O80 2.95 7.19 14.57; O81 0.10 6.61 14.96; O97 2.28 4.96 15.73; H107 1.08 6.75 17.58; H108 1.34 7.09 18.19"}, "reactions": [{"sort": "transfer of its hydrogen to the fragment's F", "equation": "MoOF₃* + H₂ → MoHOF₂* + HF", "reacting_bonds": {"where_the_path's_search_began": "at the grafted Mo, with the molecule's hydrogen going straight to the F", "bonds_to_form": ["H108–F106", "Mo102–H107"], "bonds_to_break": ["H107–H108"], "bonds_free_to_break_or_stay": ["Mo102–F106"]}, "outcome": "One saddle was found on the path.", "doubts": ["Where a top has no imaginary vibration, its softest one is taken as the reaction's.", "Some of these results are doubtful; see the notes after them."], "values": [{"quantity": "barrier, from the bound molecule to the highest saddle", "eV": {"r²SCAN+rVV10": 1.27, "HSE06-D3(BJ)": 1.3, "optB88-vdW": 1.29, "rev-vdW-DF2": 1.25, "ωB97M-V": 1.38}, "agreement": "The slab's 5 methods with dispersion span 0.13 eV, or 10% of r²SCAN+rVV10's value."}, {"quantity": "energy of the highest saddle, from the reactants apart", "eV": {"r²SCAN+rVV10": 1.2, "HSE06-D3(BJ)": 1.22, "optB88-vdW": 1.2, "rev-vdW-DF2": 1.19, "ωB97M-V": 1.3}, "agreement": "The slab's 5 methods with dispersion agree on the sign, and span 0.11 eV, or 9% of r²SCAN+rVV10's value."}, {"quantity": "reaction energy with all the products on the surface, from the reactants apart", "eV": {"r²SCAN+rVV10": 1.12, "HSE06-D3(BJ)": 1.03, "optB88-vdW": 1.15, "rev-vdW-DF2": 1.12, "ωB97M-V": 1.13}, "agreement": "The slab's 5 methods with dispersion agree on the sign, and span 0.12 eV, or 11% of r²SCAN+rVV10's value."}, {"quantity": "reaction energy with the by-product in the gas, from the reactants apart", "eV": {"r²SCAN+rVV10": 1.56, "HSE06-D3(BJ)": 1.24, "optB88-vdW": 1.53, "rev-vdW-DF2": 1.45, "ωB97M-V": 1.32}, "agreement": "The slab's 5 methods with dispersion agree on the sign, and span 0.32 eV, or 21% of r²SCAN+rVV10's value."}, {"quantity": "desorption energy of the by-product, which includes the surface's relaxation afterwards, with no barrier searched for", "eV": {"r²SCAN+rVV10": 0.44, "HSE06-D3(BJ)": 0.21, "optB88-vdW": 0.38, "rev-vdW-DF2": 0.34, "ωB97M-V": 0.19}, "agreement": "The slab's 5 methods with dispersion agree on the sign, and span 0.25 eV, or 57% of r²SCAN+rVV10's value."}], "states": [{"state": "the path's start", "is": "a minimum", "energy_eV": -0.06, "lengths_Å": {"H108–F106": 3.32, "Mo102–H107": 3.76, "H107–H108": 0.74, "Mo102–F106": 1.92}, "bonded_neighbours_Å": {"Mo102": "O103 1.66, O99 1.79, O64 2.51, F104 1.88, F106 1.92, F105 1.94", "F106": "Mo102 1.92", "H107": "H108 0.74", "H108": "H107 0.74"}, "bader_charges_e": {"Mo102": 2.92, "F106": -0.68, "H107": 0.0, "H108": 0.01, "sum over the atoms from the gas": 0.0}, "gap_eV": {"r²SCAN+rVV10": 2.57, "HSE06-D3(BJ)": 3.66}, "dipole_e_Å": -0.21}, {"state": "the saddle", "is": "a saddle", "energy_eV": 1.2, "lengths_Å": {"H108–F106": 1.27, "Mo102–H107": 1.91, "H107–H108": 0.87, "Mo102–F106": 3.53}, "angles_deg": {"H107–H108–F106": 168, "Mo102–F106–H108": 23, "H108–H107–Mo102": 114, "F106–Mo102–H107": 31}, "imaginary_wavenumber_per_cm": 273, "bonded_neighbours_Å": {"Mo102": "O103 1.66, O99 1.75, O64 2.48, F104 1.86, F105 1.92, H107 1.91", "F106": "Ta72 2.08", "H107": "H108 0.87, Mo102 1.91", "H108": "H107 0.87"}, "bader_charges_e": {"Mo102": 2.78, "F106": -0.72, "H107": -0.34, "H108": 0.44}, "gap_eV": {"r²SCAN+rVV10": 2.43, "HSE06-D3(BJ)": 3.52}, "dipole_e_Å": 0.02, "other_bonds_since_the_reactants": "Ta72–F106 formed"}, {"state": "the path's end", "is": "a minimum", "energy_eV": 1.12, "lengths_Å": {"H108–F106": 1.01, "Mo102–H107": 1.78, "H107–H108": 1.15, "Mo102–F106": 3.58}, "bonded_neighbours_Å": {"Mo102": "O103 1.66, O99 1.77, H107 1.78, F104 1.87, F105 1.92", "F106": "H108 1.01, Ta72 2.29", "H107": "Mo102 1.78", "H108": "F106 1.01"}, "bader_charges_e": {"Mo102": 2.73, "F106": -0.73, "H107": -0.4, "H108": 0.64}, "gap_eV": {"r²SCAN+rVV10": 2.49, "HSE06-D3(BJ)": 3.61}, "dipole_e_Å": -0.01, "other_bonds_since_the_reactants": "Ta72–F106 formed"}, {"state": "the surface after the step", "is": "a minimum", "lengths_Å": {"Mo102–H107": 1.74}, "bonded_neighbours_Å": {"Mo102": "O103 1.67, O99 1.81, H107 1.74, F104 1.87, F105 1.93", "H107": "Mo102 1.74"}, "bader_charges_e": {"Mo102": 2.69, "H107": -0.35}, "gap_eV": {"r²SCAN+rVV10": 2.7, "HSE06-D3(BJ)": 3.85}, "band_edges_from_the_vacuum_eV": {"r²SCAN+rVV10": {"highest_filled": -7.42, "lowest_empty": -4.73}, "HSE06-D3(BJ)": {"highest_filled": -8.2, "lowest_empty": -4.34}}, "dipole_e_Å": -0.19}, {"state": "the leaving gas", "is": "a molecule of HF", "lengths_Å": {"H108–F106": 0.92}, "bonded_neighbours_Å": {"F106": "H108 0.92", "H108": "F106 0.92"}, "bader_charges_e": {"F106": -0.72, "H108": 0.72}, "homo_lumo_gap_eV": {"r²SCAN+rVV10": 9.73, "HSE06-D3(BJ)": 10.74}}], "positions_Å": {"the saddle": "O64 5.56 7.07 15.54; Ta72 8.14 3.79 16.02; O99 3.69 8.07 17.06; Mo102 4.86 7.10 17.92; O103 4.37 7.05 19.51; F104 4.45 5.35 17.44; F105 6.16 8.49 18.08; F106 7.10 4.38 17.71; H107 6.65 6.43 18.08; H108 6.72 5.58 17.93", "the surface after the step": "O99 3.92 8.08 17.04; Mo102 5.09 7.01 17.92; O103 4.81 7.00 19.57; F104 4.40 5.33 17.46; F105 6.43 8.40 17.92; H107 6.57 6.15 17.63"}, "notes_on_the_results": {"doubts": ["Its top has no imaginary vibration among the atoms that were moved, so it's very flat, or needs more of the face to move."]}}, {"sort": "transfer of its hydrogen to the fragment's O", "equation": "MoOF₃* + H₂ → MoHF₃(OH)*", "reacting_bonds": {"where_the_path's_search_began": "at the grafted Mo, with the molecule's hydrogen going straight to the O", "bonds_to_form": ["H108–O103", "Mo102–H107"], "bonds_to_break": ["H107–H108"]}, "outcome": "One saddle was found on the path.", "values": [{"quantity": "barrier, from the bound molecule to the highest saddle", "eV": {"r²SCAN+rVV10": 2.25, "HSE06-D3(BJ)": 2.47, "optB88-vdW": 2.34, "rev-vdW-DF2": 2.26, "ωB97M-V": 2.55}, "agreement": "The slab's 5 methods with dispersion span 0.30 eV, or 13% of r²SCAN+rVV10's value."}, {"quantity": "energy of the highest saddle, from the reactants apart", "eV": {"r²SCAN+rVV10": 2.19, "HSE06-D3(BJ)": 2.4, "optB88-vdW": 2.24, "rev-vdW-DF2": 2.2, "ωB97M-V": 2.47}, "agreement": "The slab's 5 methods with dispersion agree on the sign, and span 0.28 eV, or 13% of r²SCAN+rVV10's value."}, {"quantity": "reaction energy with all the products on the surface, from the reactants apart", "eV": {"r²SCAN+rVV10": 1.08, "HSE06-D3(BJ)": 1.1, "optB88-vdW": 1.17, "rev-vdW-DF2": 1.14, "ωB97M-V": 1.05}, "agreement": "The slab's 5 methods with dispersion agree on the sign, and span 0.12 eV, or 11% of r²SCAN+rVV10's value."}], "states": [{"state": "the saddle", "is": "a saddle", "energy_eV": 2.19, "lengths_Å": {"H108–O103": 1.24, "Mo102–H107": 1.85, "H107–H108": 1.03}, "angles_deg": {"H107–H108–O103": 140, "H108–H107–Mo102": 75}, "imaginary_wavenumber_per_cm": 1657, "bonded_neighbours_Å": {"Mo102": "O103 1.79, O99 1.81, O64 2.36, H107 1.85, H108 1.86, F104 1.89, F106 1.93, F105 1.96", "O103": "H108 1.24, Mo102 1.79", "H107": "Mo102 1.85", "H108": "O103 1.24, Mo102 1.86"}, "bader_charges_e": {"Mo102": 2.86, "O103": -0.85, "H107": -0.25, "H108": 0.41, "sum over the atoms from the gas": 0.16}, "gap_eV": {"r²SCAN+rVV10": 2.39, "HSE06-D3(BJ)": 3.46}, "dipole_e_Å": -0.07}, {"state": "the path's end", "is": "a minimum", "energy_eV": 1.08, "lengths_Å": {"H108–O103": 0.96, "Mo102–H107": 1.66, "H107–H108": 1.94}, "bonded_neighbours_Å": {"Mo102": "H107 1.66, O99 1.75, O103 1.91, F106 1.91, F104 1.91, F105 2.00", "O103": "H108 0.96, Mo102 1.91", "H107": "Mo102 1.66", "H108": "O103 0.96"}, "bader_charges_e": {"Mo102": 2.74, "O103": -1.02, "H107": -0.19, "H108": 0.59, "sum over the atoms from the gas": 0.4}, "gap_eV": {"r²SCAN+rVV10": 2.66, "HSE06-D3(BJ)": 3.77}, "dipole_e_Å": 0.08}]}], "rates": {"about": "Rates are by transition-state theory, from each named method's energies on r²SCAN+rVV10's structures, with a value for each temperature. The spread is the range of the methods' logarithms. rev-vdW-DF2 and optB88-vdW are close kin, so their agreement shows little. Gases are ideal, with their translation, rigid rotation, symmetry number and spin. Calculated vibrations are r²SCAN+rVV10's harmonic ones, of the whole molecule and of the surface's light atoms that it engages. A small imaginary one counts as real, and any under 50 cm⁻¹ is raised to that. Estimated vibrations come from a rule of ours, which turns a gas's rigid motions into soft vibrations and is fitted to calculated ones, so their prefactors are only typical ones. On 919 calculated states, most of them outside that fit, it misses the free energy's thermal part by 12% on average (about 13-fold in a rate at 280 °C), and by far more with bulky ligands, so it's shifted to match a like calculated state where there is one. Where H₂ meets a precursor's fragment, the estimate for a top or an added product is instead the median of the like calculated ones, which misses those by 7% on average. Every site is taken to cover 0.2 nm², to match the calculated one, to ignore its neighbours and to trap each molecule that strikes it while it's empty. Desorption follows from that by detailed balance. “At once” marks a constant over kT/h, about 10¹³ s⁻¹, where this theory fails and no spread is given. A reaction's rate is how fast an unreacted site is converted for good, if that were its only reaction. A product can fall back until its by-product leaves, or until a further step uses it up, which is assumed to take a second. Only the time that a site spends unreacted is counted, so a rate can exceed that step's. The rate includes the wait for a molecule, so it can't exceed the collisions, and methods that all reach that limit may still differ on the barrier. Tunnelling, other conformers and a weakly bound molecule's free gliding are left out, so the spread isn't the whole error. These are single steps on an ideal face, and not rates of growth.", "celsius": [150, 250, 350, 450], "gas_pressure_Pa": 10, "log10_collisions_with_a_site_per_second": [5.3, 5.2, 5.2, 5.1], "the_whole_molecule": {"vibrations": "calculated", "entropy_of_adsorption_J_per_mol_K_at_250_C_and_1_bar": -60, "desorption": {"log10_prefactor_per_second_at_250_C": 12.1, "arrhenius_activation_energy_eV_at_250_C": {"optB88-vdW": 0.01}, "log10_rate_constant_per_second": {"r²SCAN+rVV10": [12.4, 12.4, 12.3, 12.3], "rev-vdW-DF2": [12.4, 12.4, 12.3, 12.3], "optB88-vdW": [12.0, 12.1, 12.1, 12.0], "HSE06-D3(BJ)": [12.2, 12.2, 12.2, 12.2], "ωB97M-V": [12.2, 12.2, 12.2, 12.2], "spread": [0.4, 0.3, 0.2, 0.3]}}, "log10_share_of_sites_taken_if_it_did_not_react": {"r²SCAN+rVV10": [-7.2, -7.2, -7.1, -7.1], "rev-vdW-DF2": [-7.1, -7.1, -7.1, -7.1], "optB88-vdW": [-6.8, -6.9, -6.9, -6.9], "HSE06-D3(BJ)": [-7.0, -7.0, -7.0, -7.0], "ωB97M-V": [-7.0, -7.0, -7.0, -7.0], "spread": [0.4, 0.3, 0.2, 0.2]}}, "reactions": [{"equation": "MoOF₃* + H₂ → MoHOF₂* + HF", "vibrations": "calculated", "over_its_transition_state_from_the_bound_molecule": {"log10_prefactor_per_second_at_250_C": 9.6, "arrhenius_activation_energy_eV_at_250_C": {"r²SCAN+rVV10": 1.26, "rev-vdW-DF2": 1.25, "optB88-vdW": 1.29, "HSE06-D3(BJ)": 1.29, "ωB97M-V": 1.37}, "log10_rate_constant_per_second": {"r²SCAN+rVV10": [-5.5, -2.6, -0.6, 0.8], "rev-vdW-DF2": [-5.3, -2.4, -0.5, 0.9], "optB88-vdW": [-5.8, -2.8, -0.8, 0.6], "HSE06-D3(BJ)": [-5.8, -2.8, -0.9, 0.6], "ωB97M-V": [-6.8, -3.6, -1.5, 0.0], "spread": [1.5, 1.2, 1.0, 0.9]}}, "log10_reverse_rate_constant_per_second": {"r²SCAN+rVV10": [12.4, 12.5, 12.6, 12.6], "rev-vdW-DF2": [12.5, 12.6, 12.7, 12.7], "optB88-vdW": [12.8, 12.8, 12.9, 12.9], "HSE06-D3(BJ)": [11.1, 11.5, 11.7, 11.9], "ωB97M-V": [11.3, 11.6, 11.9, 12.0], "spread": [1.7, 1.3, 1.2, 1.0]}, "desorption_of_its_by_product": {"log10_prefactor_per_second_at_250_C": 16.0, "arrhenius_activation_energy_eV_at_250_C": {"r²SCAN+rVV10": 0.39, "optB88-vdW": 0.34}, "log10_rate_constant_per_second": {"r²SCAN+rVV10": [11.3, 12.2, 12.8, "at once"], "rev-vdW-DF2": [12.5, "at once", "at once", "at once"], "optB88-vdW": [12.0, 12.7, "at once", "at once"], "HSE06-D3(BJ)": ["at once", "at once", "at once", "at once"], "ωB97M-V": ["at once", "at once", "at once", "at once"]}}, "log10_chance_that_a_colliding_molecule_reacts_before_it_leaves": {"r²SCAN+rVV10": [-19.0, -15.4, -13.2, -11.6], "rev-vdW-DF2": [-18.0, -14.9, -12.9, -11.4], "optB88-vdW": [-18.7, -15.2, -13.1, -11.5], "HSE06-D3(BJ)": [-18.0, -15.1, -13.1, -11.6], "ωB97M-V": [-19.0, -15.9, -13.7, -12.2], "spread": [1.0, 1.0, 0.8, 0.8]}, "log10_rate_per_site_per_second_if_it_were_the_only_reaction": {"r²SCAN+rVV10": [-13.7, -10.2, -8.0, -6.5], "rev-vdW-DF2": [-12.8, -9.7, -7.7, -6.3], "optB88-vdW": [-13.4, -10.0, -7.9, -6.4], "HSE06-D3(BJ)": [-12.8, -9.9, -7.9, -6.5], "ωB97M-V": [-13.8, -10.7, -8.6, -7.0], "spread": [1.0, 1.0, 0.9, 0.7]}}, {"equation": "MoOF₃* + H₂ → MoHF₃(OH)*", "note": "By r²SCAN+rVV10 at 150 °C its product mostly falls back, so its rate rests on the assumed further step, and would be higher if that is quicker.", "vibrations": "calculated and estimated", "over_its_transition_state_from_the_bound_molecule": {"log10_prefactor_per_second_at_250_C": 9.7, "log10_rate_constant_per_second": {"r²SCAN+rVV10": [-16.8, -11.8, -8.3, -5.8], "rev-vdW-DF2": [-17.0, -11.9, -8.4, -5.9], "optB88-vdW": [-17.9, -12.6, -9.0, -6.5], "HSE06-D3(BJ)": [-19.5, -13.9, -10.1, -7.4], "ωB97M-V": [-20.4, -14.6, -10.7, -7.9], "spread": [3.6, 2.8, 2.4, 2.1]}}, "log10_rate_per_site_per_second_if_it_were_the_only_reaction": {"r²SCAN+rVV10": [-25.2, -22.4, -20.5, -19.1], "rev-vdW-DF2": [-25.9, -22.9, -21.0, -19.5], "optB88-vdW": [-26.2, -23.2, -21.2, -19.7], "HSE06-D3(BJ)": [-26.5, -22.6, -20.6, -19.3], "ωB97M-V": [-27.4, -22.2, -20.3, -18.9], "spread": [2.2, 1.0, 0.9, 0.8]}}]}, "run_times": ["r²SCAN+rVV10 relaxation, with the learned potential PET-MAD choosing the steps, 9 runs (106 to 108 atoms): 60 to 250 s each on 16 vCPUs (AMD EPYC, Intel Xeon).", "r²SCAN+rVV10 single point, with a search for lower electronic states, 15 runs (106 to 108 atoms): 103 to 401 s each on 16 vCPUs (AMD EPYC, Intel Xeon).", "r²SCAN+rVV10 relaxation of a molecule in the DFT code, with the learned potential PET-MAD choosing the steps, 2 runs (2 atoms): 11 to 20 s each on 8 vCPUs (AMD EPYC).", "r²SCAN+rVV10 single point of a molecule in the DFT code, with a search for lower electronic states, 2 runs (2 atoms): 14 to 22 s each on 8 vCPUs (AMD EPYC).", "search for the step's paths with the learned potential PET-MAD and D3(BJ), 2 runs (108 atoms): 1,493 to 1,885 s each on 16 vCPUs (Intel Xeon).", "first guesses at the step's saddles with the learned potential PET-MAD and D3(BJ), 2 runs (108 atoms): 259 to 264 s each on 16 vCPUs (AMD EPYC).", "searches for saddles and their ends with a learned potential, and not DFT, 6 runs (108 atoms): 16 to 120 s each on one shared H100.", "turning groups about their bonds, with no energies, 2 runs: 2 to 3 s each on 4 vCPUs (AMD EPYC).", "checks of the proposed structures with the learned potential PET-MAD and D3(BJ), 2 runs (108 atoms): 160 to 169 s each on 8 vCPUs (Intel Xeon).", "r²SCAN+rVV10 search for saddles and their ends in the DFT code, with the learned potential PET-MAD choosing the steps, 2 runs (108 atoms): 774 to 4,751 s each on 32 vCPUs (AMD EPYC, Intel Xeon).", "anneals by molecular dynamics, and relaxations with a learned potential, and not DFT, 2 runs (106 to 108 atoms): 53 to 75 s each on one shared H100.", "rev-vdW-DF2 single point of a molecule in the DFT code, with a search for lower electronic states, 2 runs (2 atoms): 9 to 11 s each on 8 vCPUs (AMD EPYC).", "optB88-vdW single point of a molecule in the DFT code, with a search for lower electronic states, 2 runs (2 atoms): 9 s each on 8 vCPUs (AMD EPYC).", "HSE06-D3(BJ) single point of a molecule in the DFT code, with a search for lower electronic states, 2 runs (2 atoms): 9 to 13 s each on 8 vCPUs (AMD EPYC).", "ωB97M-V single point of a molecule in the DFT code, with a search for lower electronic states, 2 runs (2 atoms): 26 to 33 s each on 8 vCPUs (AMD EPYC).", "rev-vdW-DF2 single point, with a search for lower electronic states (106 atoms): 189 s on 16 vCPUs (Intel Xeon).", "optB88-vdW single point, with a search for lower electronic states (106 atoms): 169 s on 16 vCPUs (Intel Xeon).", "HSE06-D3(BJ) single point, with a search for lower electronic states (106 atoms): 1,288 s on 16 vCPUs (Intel Xeon).", "ωB97M-V single point, with a search for lower electronic states (106 atoms): 4,931 s on 16 vCPUs (Intel Xeon).", "rev-vdW-DF2 single points on 4 structures in the DFT code, with a search for lower electronic states (108 atoms): 1,083 s on 16 vCPUs (Intel Xeon).", "optB88-vdW single points on 4 structures in the DFT code, with a search for lower electronic states (108 atoms): 584 s on 16 vCPUs (AMD EPYC).", "HSE06-D3(BJ) single points on 4 structures in the DFT code, with a search for lower electronic states (108 atoms): 2,240 s on 16 vCPUs (AMD EPYC).", "ωB97M-V single points on 4 structures in the DFT code, with a search for lower electronic states (108 atoms): 18,613 s on 16 vCPUs (Intel Xeon).", "rev-vdW-DF2 single points on 3 structures in the DFT code, with a search for lower electronic states (108 atoms): 481 s on 16 vCPUs (Intel Xeon).", "optB88-vdW single points on 3 structures in the DFT code, with a search for lower electronic states (108 atoms): 277 s on 16 vCPUs (Intel Xeon).", "HSE06-D3(BJ) single points on 3 structures in the DFT code, with a search for lower electronic states (108 atoms): 3,920 s on 16 vCPUs (Intel Xeon).", "ωB97M-V single points on 3 structures in the DFT code, with a search for lower electronic states (108 atoms): 6,972 s on 16 vCPUs (Intel Xeon).", "r²SCAN+rVV10 force constants by finite differences in the DFT code, 6 runs (106 to 108 atoms): 235 to 737 s each on 16 vCPUs (AMD EPYC, Intel Xeon).", "r²SCAN+rVV10 force constants by finite differences in the DFT code, 2 runs (2 atoms): 23 to 93 s each on 8 vCPUs (AMD EPYC, Intel Xeon)."]}